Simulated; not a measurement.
{"formula": "ErPt3", "space_group": "Pm-3m", "property": "relaxed structure and ground state", "method": {"name": "rev-vdW-DF2", "program": "VASP 6.6.1", "in_general": "The crystal is relaxed with density functional theory in VASP, a plane-wave PAW code, using rev-vdW-DF2, a nonlocal van der Waals functional, with spin. DFT starts from a learned potential's guess (PET-MAD or PET-OMat) where that lies near the starting structure, and from the starting structure too where the guess goes far. A few collinear magnetic orders are tried wherever a moment survives, and the relaxation keeps the starting symmetry unless such an order lowers it. All this is at 0 K, for perfectly ordered crystals, without zero-point energy, spin–orbit coupling or a Hubbard U. VASP gives the energies, forces and stresses, and our own optimiser moves the atoms and the cell, with the stress corrected for the finite cutoff.", "caveats": ["Holding 4f in the core can leave false steps in formation energy against La and Lu, which keep it in the valence. We haven't measured them in rev-vdW-DF2. A frozen 4f shell overstates the lanthanides' contraction. In our r²SCAN tests against measured cells, insulators' volumes were typically 2% too large with Pr or Nd and 1 to 2% too small with Dy to Tm, against 0.5% too large with Y, La or Lu.", "Our PAW files hold the 4f electrons of Er in the core, as those of a trivalent ion, so its 4f moments and levels are left out unless a method treats that shell by name."]}, "notes": ["Er is calculated as trivalent, with its 4f electrons held in the core, so their moment and levels are left out.", "Holding 4f in the core can leave false steps in formation energy against La and Lu, which keep it in the valence. We haven't measured them in rev-vdW-DF2. A frozen 4f shell overstates the lanthanides' contraction. In our r²SCAN tests against measured cells, insulators' volumes were typically 2% too large with Pr or Nd and 1 to 2% too small with Dy to Tm, against 0.5% too large with Y, La or Lu."], "structure": {"cell": {"a": 4.073}, "sites": [["Er", "1a", 0, 0, 0], ["Pt", "3c", 0, 0.5, 0.5]], "relaxed_in": "rev-vdW-DF2", "starting_structure": "a measured one from the Crystallography Open Database", "before_relaxation": {"space_group": "Pm-3m", "cell": {"a": 4.052}, "sites": [["Er", "1a", 0, 0, 0], ["Pt", "3c", 0, 0.5, 0.5]]}}, "values": {"volume_Å3_per_atom": 16.89, "density_g_per_cm3": 18.5, "formation_energy_eV_per_atom": -1.09, "band_gap_eV": 0.0, "magnetic_order_without_4f_moments": "none"}, "measured": ["Measured at an unlisted temperature: a = 4.052 Å (Erdmann and Keller, Journal of Solid State Chemistry 7, 40, 1973; COD 1524324). The relaxed volume is 1.6% larger."], "notes_on_the_results": {"notes": ["Relaxed ErPt₃: space group Pm-3m, 4 atoms in the primitive cell, 16.89 Å³ per atom, 18.50 g/cm³", "Neighbours: Er has 12 Pt at 2.88 Å [cuboctahedron]. Pt has 4 Er at 2.88 Å and 8 Pt at 2.88 Å [cuboctahedron].", "Formation energy: −1.090 eV per atom, from hcp Er (space group P6_3/mmc) and fcc Pt (space group Fm-3m).", "Magnetism: no moments. No lower state came from starting with parallel spins. Er's 4f moment is left out, since its 4f electrons are held in the core.", "Band gap (rev-vdW-DF2): none, so it is a metal. The density of states at the Fermi level, averaged over about 0.1 eV, is 0.77 per eV per atom."]}, "run_times": {"this_calculation": ["The learned potential PET-OMat, first guess at the structure, which DFT may not use (4 atoms): 12 s on 4 vCPUs (Intel Xeon).", "VASP, rev-vdW-DF2 single point, 3 runs (4 atoms, light settings): from 13 s (500 k-points) to 23 s (500 k-points, spin-polarised) on 16 vCPUs, summing to 58 s.", "The learned potential PET-OMat, finite-difference Hessian to precondition DFT's relaxation, 2 runs (4 atoms): 7 to 8 s each on 4 vCPUs (Intel Xeon).", "VASP, rev-vdW-DF2 relaxation, 2 runs (4 atoms, 3 steps): 35 s (250 k-points) and 2.3 min (13×13×13 k-mesh) on 16 vCPUs.", "VASP, rev-vdW-DF2 single point with band energies (4 atoms, 686 k-points, bands at 78 k-points): 36 s on 16 vCPUs (Intel Xeon).", "Together these used 73 vCPU-minutes."]}}